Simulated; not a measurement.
{"formula": "ZnAl2Se3S", "space_group": "P1", "property": "surface energy and band edges", "of": {"face": "(1 0 0)", "terminations": ["Se, with Al at 0.62 Å beneath it as cut", "Se, with Zn at 0.66 Å beneath it as cut"]}, "method": {"name": "r²SCAN on a slab", "program": "dft"}, "notes": ["The cut breaks 3.0 Al–Se (2.40 Å) and 3.0 Zn–Se (2.47 Å) bonds per nm², for the two new faces together.", "The slab's two sides differ, so its energy and stress are their means, and any pair of numbers is in the order of the terminations.", "The slab is bare and stoichiometric. A learned potential (PET-OMat) chose its cut.", "The remaining notes are on the crystal's structure and ground state.", "The gap in r²SCAN is typically 20 to 30% too narrow, by our tests."], "caution": "Some of these results are doubtful; see the notes after them.", "structure": {"cell": {"a": 5.504, "b": 5.517, "c": 6.625, "alpha": 114.62, "beta": 113.78, "gamma": 90.62}, "sites": [["Zn", "1a", 0, 0, 0], ["Al", "1a", 0.5109, 0.5101, 0.9999], ["Al", "1a", 0.7537, 0.2659, 0.5098], ["Se", "1a", 0.1349, 0.1237, 0.7368], ["Se", "1a", 0.3843, 0.8765, 0.2668], ["Se", "1a", 0.8911, 0.4033, 0.2669], ["S", "1a", 0.63, 0.6201, 0.7523]], "relaxed_in": "r²SCAN", "starting_structure": "a calculated one from the Open Quantum Materials Database", "slab": {"atoms": 35, "thickness_A": 24.6, "surface_cell": {"a": 5.52, "b": 6.62, "gamma": 65.4}}}, "values": {"mean_surface_energy_J_per_m2": null, "ionisation_energy_eV": null, "electron_affinity_eV": null}, "ground_state": {"method": "r²SCAN", "program": "dft", "energy_above_hull_meV_per_atom": 6, "magnetic_order": "none"}, "notes_on_the_results": {"notes": ["As cut, the slab has an electric field inside, from a polar cut or from charge that passes between its sides, and it wasn't relaxed. Another termination of this face needn't have one. Such a field tilts a slab's levels, and makes its energy depend on its thickness. So its figures are unreliable, and none is given as a value."], "on_the_method": {"known_error": "None applies, since it gives no value."}}, "run_times": {"this_property": ["The learned potential PET-OMat, first guess at the structure, which DFT may not use (7 atoms): 6 s on 4 vCPUs (AMD EPYC).", "The learned potential PET-OMat, screening and relaxations of candidate slabs, 6 runs (at most 128 atoms): from 41 s (1 face) to 3.6 min (13 faces) on 16 vCPUs, summing to 8.9 min.", "r²SCAN single point, 25 runs: from 20 s (42 atoms, 6 k-points, cell with vacuum) to 2.1 min (35 atoms, 90 k-points, cell with vacuum) on 16 vCPUs (AMD EPYC), summing to 24 min.", "r²SCAN single point, 6 runs: from 10 s (7 atoms, 80 k-points) to 16 s (14 atoms, 40 k-points) on 4 vCPUs (AMD EPYC), summing to 75 s.", "r²SCAN relaxation in a fixed cell, 2 runs (6 k-points, cell with vacuum): 52 s (56 atoms, 8 steps) and 53 s (42 atoms, 11 steps) on 16 vCPUs (AMD EPYC).", "r²SCAN single point with band energies (56 atoms, 8 k-points, bands at 22 k-points, cell with vacuum): 99 s on 16 vCPUs (AMD EPYC).", "r²SCAN single point with band energies, 2 runs (7 atoms, bands at 1 k-point): 10 s (48 k-points) and 11 s (4×4×4 k-mesh) on 4 vCPUs (AMD EPYC).", "HSE06 single point (7 atoms, 4×4×4 k-mesh): 16 s on 16 vCPUs (AMD EPYC).", "HSE06 single point (42 atoms, 6 k-points, cell with vacuum): 1.9 min on 16 vCPUs (AMD EPYC).", "Together these used 10 vCPU-hours.", "These runs were for 8 cuts of its faces together."]}}